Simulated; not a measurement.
{"formula": "La2MgNi9", "space_group": "R3m", "property": "magnetic ground state among collinear orders", "method": {"name": "r²SCAN", "program": "dft", "known_error": "On metals of V to Ni other than oxides and halides in our tests, it told rightly whether a magnet has a net moment or is an antiferromagnet in 82 of 96, made strong magnets' net moments 14% too large on average, and gave moments to 13 of 22 that have no magnetic order. Its competing phases and elements may have used any of our builds. Put on one zero, their energies agreed within 0.13 meV per atom in nine of ten, but about one magnetic run in fifty ended in another state."}, "notes": ["The moments are spins alone, and a site's is that within a sphere whose radius is about 0.4 of its atom's shortest bond.", "A label such as La1 counts that element's sites, in the structure's order.", "Moments that are too large can reverse the polarisation's sign, as they do in iron.", "In our tests r²SCAN made most magnetic metals' net moments too large, a few by over half. A weak moment can be several times too large, and even a large one may not be real."], "caution": "Some of these results are doubtful; see the notes after them.", "structure": {"cell": {"a": 4.972, "c": 24.035}, "sites": [["La", "3a", 0, 0, 0], ["La", "3a", 0, 0, 0.1464], ["Mg", "3a", 0, 0, 0.2805], ["Ni", "3a", 0, 0, 0.4742], ["Ni", "3a", 0, 0, 0.6404], ["Ni", "3a", 0, 0, 0.8084], ["Ni", "9b", 0.1659, 0.8341, 0.3928], ["Ni", "9b", 0.1661, 0.8339, 0.558]], "relaxed_in": "r²SCAN", "starting_structure": "a calculated one from the Materials Project"}, "values": {"magnetic_order": "ferromagnetic", "kind_of_order_is_decided_in_this_method": false, "net_moment_μB_per_formula_unit": 2.09, "magnetisation_T": 0.14, "site_moments_μB": {"La1": -0.07, "La2": -0.06, "Ni1": 0.36, "Ni2": 0.2, "Ni3": 0.36, "Ni4": 0.29, "Ni5": 0.33}, "spin_polarisation_at_fermi_level_percent": -48, "list_of_orders": [{"order": "parallel spins", "energy_meV_per_magnetic_atom": 0}, {"order": "spins opposed in all of the Ni4–Ni5 pairs at 4.29 Å (0.3 μB on only 8/9 of the Ni)", "energy_meV_per_magnetic_atom": 2.3}, {"order": "no moments", "energy_meV_per_magnetic_atom": 15.6}]}, "ground_state": {"method": "r²SCAN", "program": "dft", "energy_above_hull_meV_per_atom": 4}, "notes_on_the_results": {"notes": ["By their coarse meshes of k-points, the list's energies can be several meV off.", "The polarisation is averaged over about 0.1 eV, and is negative since it favours the minority spin.", "The magnetic order is undecided, since the lowest states are too close to rank with confidence. One of them has opposed spins and no net moment, and the values are for another. DFT often gives a metal weak moments that the real one lacks, so this one's may not be real.", "This is the lowest state found from 11 collinear starts. The list's distances and energies, per Ni, are from rougher runs with fewer k-points, on the structure relaxed from parallel spins. With the full k-points, and relaxed only where that promised a gain, the best other state lies 2.2 meV per Ni higher."]}}